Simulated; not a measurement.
{"property": "capture of carriers at a defect's level", "host": "α-quartz SiO₂", "formula": "SiO2", "space_group": "P3_221", "defect": "C on a site of Si next to an interstitial K", "symbol": "C_Si–K_i", "level": "(+1/0)", "method": "Every value is calculated by DFT, and not measured, in our plane-wave PAW DFT code. Each is under its method's name: the screened hybrid HSE06; DD-r²SCAN, which is r²SCAN with a share of 1/ε∞ = 0.417 of unscreened exact exchange; the middle-range hybrid HISS; or plain r²SCAN, whose gap is too narrow. The cell has 144 sites, on r²SCAN's lattice, with one mean-value k-point and smooth cutoffs centred on 510 eV (HSE06 and HISS) and 540 eV (DD-r²SCAN and r²SCAN). Each charge's start came from a search of many sites, shapes and spins in r²SCAN and HSE06, on an earlier build. HSE06 relaxed those starts. To find two states that a downhill path joins, one charge's structure is then given the other charge and relaxed. Each method relaxed both states at those spins, and followed each along the line through the minima, with closed shells kept unpolarised. Lower electronic states were searched for at both minima's structures, and not at the other points. The points take a looser SCF tolerance than the default, which moved a test's energy by under 0.2 meV. Where the carrier leaves its orbital on the defect, the difference of the two curves is extended as a straight line. Levels have Kumagai and Oba's correction (Phys. Rev. B 89, 195205), and count from that method's own band edges. The ions beyond the cell are added, as a second vibration that a point charge displaces, to the relaxation energies, Huang–Rhys factors, light, barriers and cross-sections. Cross-sections follow Alkauskas, Yan and Van de Walle (Phys. Rev. B 90, 075202), on each method's anharmonic curves. All take HSE06's electron–phonon coupling with the bands within 26 meV of the edge, uncorrected for the cell's charge, and a point charge's Sommerfeld factor at HSE06's harmonic mean mass. That analysis is by our own code. There is no spin–orbit coupling, dispersion term, vibrational entropy or narrowing of the gap by vibrations.", "lab_check": {"result": "This kind missed most of the marks that were set before it was compared with measurements. Only its levels passed. The figures are HSE06's, mostly for Si, Ge and GaN, and no gate oxide or silicon nitride was checked.", "levels": "Passed in HSE06 and DD-r²SCAN, and missed in the other two. 55 of 57 were found, and missed by 0.13 eV on average (10% of the gap), and by up to 0.67. DD-r²SCAN's missed by 0.13, HISS's by 0.18 and r²SCAN's by 0.28. Differences within a host missed by 0.14 eV, which is 90% of their mean size, though those over 0.2 eV had the right sign in 93% of pairs. The only three in oxides (Ga₂O₃ and ZnO) were all about 0.4 eV too shallow (34 to 71% of their depth). HSE06's gaps of GaN and AlN are 8% too narrow, and the other hybrids' 5 to 16% too wide. Oxides' gaps may be further off.", "relaxation_energies": "Missed. 20 were too large by 0.17 eV on average (53% of the measured mean), as an offset and not a factor, and the other hybrids' were larger still. In GaN about 0.07 eV of that comes from how the measured ones are defined. Changes within a host were good to 28%, and those over 0.1 eV had the right sign in 96% of pairs. Ten phonon energies were 37% too low, largely as they leave out the ions beyond the cell.", "light": "Missed. All 16 energies were too low, by 0.45 eV on average (17%; DD-r²SCAN's missed by 12% and HISS's by 11%) and by up to 1.3 in ZnO, though changes over 0.2 eV within a host all had the right sign. Ten widths in GaN were within 11% on average, but their order was unreliable.", "cross_sections": "Missed badly. 30 of 44 got a value. The 16 that release under three times their relaxation energy were off by a median factor of 10, and by up to 10⁵. The other 14 were off by a median factor of about 6,000, and by up to 10¹⁰ or more, nearly all too low, as were all 7 at attractive centres.", "barriers": "Missed. The cross-sections' own had a value for only 11, which missed by 0.02 eV on average, or as much as their size. Of the 16 classical barriers on the curves, 8 were under 0.1 eV, and the rest were 0.12 to 2.3 eV. So a high barrier or a small cross-section here doesn't show that the real capture is slow."}, "known_error": "A random sample, of 69 levels of 25 defects, was repeated in HSE06 in a cell about twice as large, at one k-point. In gaps over 2 eV the levels moved by 0.3% of the gap on average, the relaxation energies by 1.5% of their mean and the barriers by 5% of theirs. In narrower gaps those were 1.3%, 7% and 27%, the last mostly in a few cases. Cross-sections typically moved under twofold, but at worst by over 10⁵ (in Ge). By the later, fuller set of those repeats, about one in nine distances between the minima, and one in seven Huang–Rhys factors, moved by 10% or more. Searching 26 crossings in all coordinates changed their barriers by about 20% of their mean, and lowered 5 by over 0.1 eV. In a small cell, VASP's HSE06 repeated 172 sums of the two relaxation energies to 0.3% of their mean in the wider gaps, and to 0.5% in the narrower. In one more it ended in another electronic state, and was 55% higher. A barrier that rests on an extended curve is rough. Searching 61 defects again, with three times the random moves, found a lower state at 7 of their 183 stable charges (4%).", "definitions": "Q is the mass-weighted distance along the straight line from the higher charge's minimum (x = 0) to the lower's (x = 1). A charge's relaxation energy is its energy at the other's structure above its own minimum. Its phonon energy is from the cell's curvature along Q about that minimum, and its Huang–Rhys factor counts the phonons in its relaxation. A barrier on the curves is the least classical energy at which the two states meet, with the carrier at its band's edge. Tunnelling or a crossing off the line can make a real activation energy far lower, and a repulsive centre's field adds to it. Marcus's is (released − λ)²/4λ, for the mean relaxation energy λ, where the two are within twofold. A capture is inverted if it releases more than the final charge's relaxation energy. Light's energies are vertical ones, between the level and that band's edge. They're given where they lie in the gap and both charges keep the carrier on the defect, and don't show that it glows. A width is at half height, for a Gaussian. It takes one vibration along the line for all those in the cell, and so is narrower than they would give wherever soft and stiff ones both take part. A cross-section is for direct capture by many phonons alone, into one final structure, and is the coefficient over √(3kT/m), with the density-of-states mass. It leaves out capture through excited or hydrogen-like states, other vibrations, Auger capture and light, so a real one can be far larger. The carrier is taken to be in its band, though many oxides trap holes by themselves. A host's atom between the sites, with an empty site beside it, has sometimes just swung aside by about 1 Å, with its bonds whole. A small v is a vacancy.", "notes_with_values_in_HSE06_unless_they_name_another_method": ["Some of these results are doubtful; see the notes after them."], "band_gap_eV": {"HSE06": 7.82, "DD-r²SCAN": 10.58, "HISS": 8.97, "r²SCAN": 6.61}, "level_above_valence_band_eV": {"HSE06": 4.93, "DD-r²SCAN": 6.45, "HISS": 5.57, "r²SCAN": 3.99}, "distance_between_the_minima_u½Å": {"HSE06": 7.25, "DD-r²SCAN": 7.1, "HISS": 7.1, "r²SCAN": 7.59}, "longest_move_of_an_atom_Å": {"HSE06": 0.56, "DD-r²SCAN": 0.54, "HISS": 0.54, "r²SCAN": 0.62}, "part_of_each_relaxation_energy_from_ions_beyond_the_cell_eV": 0.33, "states": [{"charge": 1, "net_spin_μB": 0, "structure_in_HSE06": "One K lies between the sites, with 7 O at 2.33 to 3.11 Å and 1 C at 3.05 Å. One C lies 0.95 Å from a 4-fold site of Si, with 3 O at 1.26 to 1.30 Å and 1 K at 3.05 Å. Those two atoms are 3.05 Å apart.", "relaxation_energy_eV": {"HSE06": 2.68, "DD-r²SCAN": 2.87, "HISS": 2.81, "r²SCAN": 2.55}, "phonon_energy_meV": {"HSE06": 21, "DD-r²SCAN": 20, "HISS": 20, "r²SCAN": 20}, "Huang_Rhys_factor": {"HSE06": 120.0, "DD-r²SCAN": 130.0, "HISS": 120.0, "r²SCAN": 110.0}}, {"charge": 0, "net_spin_μB": 1, "structure_in_HSE06": "One K lies between the sites, with 7 O at 2.34 to 2.80 Å and 1 C at 3.04 Å. A 4-fold site of Si is empty, 1.93 Å from the K and 1.23 Å from the C. Those two atoms are 3.04 Å apart.", "relaxation_energy_eV": {"HSE06": 2.07, "DD-r²SCAN": 2.29, "HISS": 2.18, "r²SCAN": 2.03}, "phonon_energy_meV": {"HSE06": 27, "DD-r²SCAN": 28, "HISS": 27, "r²SCAN": 27}, "Huang_Rhys_factor": {"HSE06": 66.0, "DD-r²SCAN": 73.0, "HISS": 70.0, "r²SCAN": 65.0}}], "electron_capture": {"reaction": "C_Si–K_i(+1) + e⁻ → C_Si–K_i(0)", "centre": "attractive", "energy_released_eV": {"HSE06": 2.89, "DD-r²SCAN": 4.13, "HISS": 3.41, "r²SCAN": 2.62}, "barrier_on_the_curves_eV": {"HSE06": "not found, as the level stops moving", "DD-r²SCAN": "not found, as the level stops moving", "HISS": "not found, as the level stops moving", "r²SCAN": "not found, as the level stops moving"}, "Marcus's_barrier_eV": {"HSE06": 0.03, "DD-r²SCAN": 0.23, "HISS": 0.08, "r²SCAN": 0.01}, "emitted_light_eV": {"HSE06": 0.83, "DD-r²SCAN": 1.84, "HISS": 1.23, "r²SCAN": 0.59}, "absorbed_light_that_frees_the_carrier_eV": {"HSE06": 5.57, "DD-r²SCAN": 6.99, "HISS": 6.22, "r²SCAN": 5.17}, "no_cross_section": "The curves give none."}, "hole_capture": {"reaction": "C_Si–K_i(0) + h⁺ → C_Si–K_i(+1)", "centre": "neutral", "energy_released_eV": {"HSE06": 4.93, "DD-r²SCAN": 6.45, "HISS": 5.57, "r²SCAN": 3.99}, "Marcus's_barrier_eV": {"HSE06": 0.69, "DD-r²SCAN": 1.46, "HISS": 0.95, "r²SCAN": 0.32}, "emitted_light_eV": {"HSE06": 2.25, "DD-r²SCAN": 3.59, "HISS": 2.75, "r²SCAN": 1.44}, "its_width_at_0_K_eV": {"HSE06": 0.67, "DD-r²SCAN": 0.7, "HISS": 0.7, "r²SCAN": 0.62}, "absorbed_light_that_frees_the_carrier_eV": {"HSE06": 6.99, "DD-r²SCAN": 8.74, "HISS": 7.75, "r²SCAN": 6.02}, "direct_multiphonon_cross_section_at_300_K_cm²": {"HSE06": 3.5e-23, "DD-r²SCAN": "under 1e-24", "HISS": "under 1e-24", "r²SCAN": 9.1e-20}, "in_HSE06": {"coupling_eV_per_u½Å": 0.014, "coupling_taken_at": "C_Si–K_i(0)", "Sommerfeld_factor_at_300_K": 1.0, "coefficient_at_300_K_cm³_per_s": 2e-16, "cross_section_cm²": {"150 K": 3.9e-24, "450 K": 2.9e-22}, "its_activation_energy_near_300_K_eV": 0.12}}, "agreement_between_methods": {"the_level_lies": {"in the gap's upper half": "HSE06, DD-r²SCAN, HISS and r²SCAN"}, "the_electron's_capture_is": {"inverted": "HSE06, DD-r²SCAN, HISS and r²SCAN"}, "the_hole's_capture_is": {"inverted": "HSE06, DD-r²SCAN, HISS and r²SCAN"}, "range_of_λ_among_the_hybrids_as_percent_of_its_mean": 8}, "atoms_in_HSE06": {"orbital_that_takes_the_carrier": "By Löwdin's projections at x = 0.4 and one k-point, which can make like atoms differ, it has 56% on C1 (mostly p), 11% on O1 (mostly p), 11% on O2 (mostly p) and 9% on O3 (mostly p), and 0% on the half of the atoms that is furthest from the defect.", "bonds_and_near_distances_that_change_most_Å_from_+1_to_0": ["O2–K1 3.603 → 2.800", "O8–K1 3.106 → 3.529", "O5–K1 2.593 → 2.762", "O2–C1 1.272 → 1.376", "O6–K1 2.720 → 2.618", "O7–K1 2.844 → 2.761"], "columns": "atom | place at x = 0, in Å from the defect's middle | move to x = 1, in Å | moments at x = 0 and 1, in μB | Bader charges likewise", "nearest_atoms": ["K1 | -1.47 0.24 0.34 | 0.31 -0.17 0.28 | 0.00 0.01 | 0.85 0.85", "C1 | 1.47 -0.24 -0.34 | 0.14 -0.20 -0.20 | 0.00 0.55 | 2.50 1.80", "O1 | 1.94 0.55 -1.19 | 0.23 0.11 0.21 | 0.00 0.12 | -1.42 -1.46", "O2 | 2.04 -0.43 0.78 | -0.48 -0.11 0.05 | 0.00 0.11 | -1.39 -1.41", "O3 | 0.47 -1.01 -0.66 | -0.07 0.28 -0.48 | 0.00 0.10 | -1.43 -1.43", "O4 | 0.33 1.71 0.57 | -0.32 0.36 -0.25 | 0.00 0.00 | -1.59 -1.60", "O5 | -3.58 0.90 -1.02 | 0.25 -0.01 0.13 | 0.00 0.00 | -1.68 -1.68", "O6 | -1.61 -1.53 2.40 | 0.03 -0.16 0.11 | 0.00 0.00 | -1.67 -1.68", "O7 | -1.33 1.89 2.65 | -0.01 0.05 -0.02 | 0.00 0.00 | -1.68 -1.68", "O8 | -1.53 1.80 -2.35 | 0.04 0.11 -0.03 | 0.00 0.00 | -1.67 -1.67"]}, "curves_in_HSE06": {"columns": "x | Q in u½Å | the cell's energy in eV above its own minimum, of C_Si–K_i(+1) | of C_Si–K_i(0). Brackets mark a point that the curve leaves out, as one charge's electrons are changing their state there or before it, and a dash one that wasn't obtained.", "points": ["-0.83 | -6.05 | 2.611 | (4.385)", "-0.64 | -4.61 | 1.422 | 3.146", "-0.44 | -3.20 | 0.632 | 2.398", "-0.25 | -1.79 | 0.180 | 2.004", "0.00 | 0.00 | 0.000 | 1.733", "0.20 | 1.45 | 0.095 | 1.468", "0.40 | 2.90 | 0.360 | 1.065", "0.60 | 4.35 | 0.795 | 0.583", "0.80 | 5.80 | 1.442 | 0.171", "1.00 | 7.25 | 2.346 | 0.000", "1.19 | 8.61 | 3.437 | 0.184", "1.34 | 9.68 | 4.460 | 0.615", "1.50 | 10.86 | 5.766 | 1.409", "1.67 | 12.08 | 7.344 | 2.609"]}, "host_crystal": {"primitive_cell_Å": ["4.9192 0.0000 0.0000", "-2.4596 4.2602 0.0000", "0.0000 0.0000 5.4160"], "supercell_matrix": [[-2, 1, 0], [-2, -3, 0], [2, 1, 2]], "nearest_image_Å": 13, "means_over_directions_in_r²SCAN": {"optical_permittivity": 2.4, "static_permittivity": 4.5, "mean_longitudinal_optical_phonon_meV": 124}, "masses_of_one_band_and_valley_in_HSE06": {"electron": {"density_of_states": 0.49, "harmonic_mean": 0.49}, "hole": {"density_of_states": 4.2, "harmonic_mean": 3.0}}}, "notes_on_the_results": {"notes_with_values_in_HSE06_unless_they_name_another_method": ["This C_Si–K_i(+1) lies 0.45 eV above the lowest that was found at that charge, and so is metastable. The level between the two charges' lowest states is at 5.38 eV from the valence band's edge.", "In C_Si–K_i(0), C has left its site.", "In HSE06, DD-r²SCAN, HISS and r²SCAN the level stops moving along the line before it reaches the conduction band. An excited state, which an extended curve may follow, or other motions could still take it there, so this doesn't show that electrons are captured slowly.", "In r²SCAN an atom moves by over 0.6 Å, so one straight vibration describes the change only roughly.", "A level that involves a strongly relaxed state can depend on the cell. "]}, "run_times": ["HSE06 relaxation and search for lower electronic states in our DFT code, 4 runs (145 atoms): 18 to 27 s each on one H100.", "HSE06 in our DFT code: both charges' relaxations, the points of both curves, and the searches for lower electronic states (145 atoms): 136 s on one H100.", "HSE06 relaxation of the perfect supercell, and band edges in the primitive cell, in our DFT code (144 atoms): 15 s on one H200.", "HSE06 electron–phonon couplings with the band edges in our DFT code (145 atoms): 120 s on one H100.", "DD-r²SCAN in our DFT code: both charges' relaxations, the points of both curves, and the searches for lower electronic states (145 atoms): 187 s on one H100.", "DD-r²SCAN relaxation of the perfect supercell, and band edges in the primitive cell, in our DFT code (144 atoms): 14 s on one H200.", "HISS in our DFT code: both charges' relaxations, the points of both curves, and the searches for lower electronic states (145 atoms): 231 s on one H100.", "HISS relaxation of the perfect supercell, and band edges in the primitive cell, in our DFT code (144 atoms): 24 s on one H200.", "r²SCAN in our DFT code: both charges' relaxations, the points of both curves, and the searches for lower electronic states (145 atoms): 621 s on 32 vCPUs (Intel Xeon 6975P-C).", "r²SCAN relaxation of the perfect supercell, and band edges in the primitive cell, in our DFT code (144 atoms): 10 s on 32 vCPUs (AMD EPYC)."]}